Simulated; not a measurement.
{"material": "amorphous La₀.₉Zr₀.₁O₁.₁₃N₀.₂₈ on GaN", "family": "amorphous insulators on GaN and silicon carbide", "design": {"channel": "GaN", "host": "La", "guest": "Zr", "share": 0.1, "nitrogen": 0.2}, "what": "one cell of amorphous La₀.₉Zr₀.₁O₁.₁₃N₀.₂₈", "formula": "La35Zr4N11O44", "method": "Quenched from the melt with the learned potential PET-MAD, which also gave the vibrations, and relaxed with its cell in r²SCAN (our DFT code). The gap with vibrations is from one snapshot, so its difference from the gap at rest is noisy. A gap is at Γ. It passes over one filled level for every 20 anions, and up to as many empty ones that are spread over fewer than ten atoms. The optical permittivity is from r²SCAN in VASP.", "check_against_measurements": {"summary": "Barriers for holes were compared with 18 photoemission values from three groups, mostly of simple oxides on GaN. A change of insulator within one group's values was 0.63 eV off, against 1.03 eV for predicting no change, but among the metal oxides alone it was hardly better than predicting no change. Barriers for electrons failed the same check (1.6 eV off, no better than no change), and oxynitrides, the interface's own dipole and the other properties are unchecked.", "properties": {"barrier for holes": {"bar": "missed, with an error in a change of 0.63 eV, where 0.5 was allowed and predicting no change gives 1.03", "least_change_taken_as_resolved": "0.65 eV"}}, "failed": {"barrier for electrons": "an error in a change of 1.63 eV, against a bar of 0.50 and 1.60 for predicting no change"}}, "known_limit": "Against 12 measured cases on GaN and SiC, ten of this method's conduction edges were within about 0.8 eV, as often high as low. MgO's was about 3 eV too low, and that of an oxide of Al and Ti 1.5 eV too high. So a change in the barrier for electrons between insulators was no better than predicting none.", "caveats": ["By our own rule, a cell is partly crystallised if its cations' strongest Bragg peak is over half a perfect crystal's. Glassy ones have 0.15 to 0.4 of it, and some lie between.", "The hybrid's gaps of these glasses can miss those of real films by about 2 eV either way. Silica's is 9.9 eV against a measured 8.9 (Afanas'ev and Stesmans, 2000), and MgO's barriers on GaN are 2.3 eV for holes and 0.1 for electrons, against a measured 1.2 and 2.8 (Supardan and colleagues, 2019)."], "quench_ps": 13.8, "partly_crystallised": false, "density_g_cm3": 5.829, "optical_permittivity_zz": 4.607, "gap_ev": {"r2scan": 2.544, "hse06": 3.329, "dielectric_dependent_pbe0": 3.815, "dielectric_dependent_pbe0_with_vibrations": 3.763}, "cations": {"La": {"anions_around": 5.8, "median_bond_angstrom": 2.469}, "Zr": {"anions_around": 5.25, "median_bond_angstrom": 2.11}}, "largest_force_left_ev_angstrom": 0.038, "structure_from_learned_potential": {"lattice_angstrom": [[11.941, 0.0, 0.0], [0.0, 11.941, 0.0], [0.0, 0.0, 11.941]], "sites_fractional": [["O", 0.7907, 0.4563, 0.7846], ["La", 0.4752, 0.687, 0.4705], ["La", 0.6125, 0.1004, 0.3074], ["O", 0.3019, 0.7732, 0.8818], ["La", 0.2216, 0.1064, 0.1007], ["Zr", 0.4474, 0.1536, 0.5654], ["O", 0.9341, 0.5149, 0.0937], ["O", 0.0533, 0.1735, 0.023], ["La", 0.4077, 0.8385, 0.7252], ["O", 0.9619, 0.9768, 0.5927], ["La", 0.2476, 0.5745, 0.8714], ["La", 0.6362, 0.3353, 0.8328], ["La", 0.7755, 0.4201, 0.1654], ["N", 0.6135, 0.0783, 0.5394], ["O", 0.1425, 0.9861, 0.4285], ["La", 0.1816, 0.6437, 0.5308], ["O", 0.3246, 0.796, 0.4965], ["La", 0.6138, 0.37, 0.4312], ["La", 0.7969, 0.6621, 0.3681], ["O", 0.6561, 0.2716, 0.249], ["O", 0.3082, 0.2669, 0.0219], ["O", 0.9793, 0.5999, 0.3894], ["N", 0.5595, 0.761, 0.6292], ["Zr", 0.3698, 0.7694, 0.0435], ["La", 0.9427, 0.4107, 0.4252], ["N", 0.0055, 0.2314, 0.5161], ["La", 0.3093, 0.3177, 0.3713], ["La", 0.4877, 0.3001, 0.1064], ["La", 0.9346, 0.5568, 0.8969], ["N", 0.5301, 0.1864, 0.9211], ["O", 0.4629, 0.1204, 0.1806], ["Zr", 0.874, 0.3546, 0.6817], ["O", 0.1917, 0.2282, 0.2465], ["La", 0.7312, 0.8596, 0.9072], ["La", 0.3427, 0.2219, 0.8338], ["O", 0.1037, 0.4639, 0.9377], ["La", 0.5135, 0.0137, 0.022], ["O", 0.2983, 0.4477, 0.5249], ["N", 0.9169, 0.9281, 0.9646], ["La", 0.343, 0.569, 0.2074], ["O", 0.0908, 0.9807, 0.1949], ["O", 0.1519, 0.1791, 0.7599], ["O", 0.5491, 0.9413, 0.8347], ["O", 0.302, 0.404, 0.7723], ["La", 0.9791, 0.1047, 0.8598], ["La", 0.1169, 0.8536, 0.96], ["O", 0.3367, 0.6201, 0.6766], ["O", 0.8681, 0.0366, 0.3629], ["N", 0.8198, 0.2046, 0.7599], ["O", 0.9464, 0.3155, 0.2515], ["O", 0.5453, 0.5079, 0.7849], ["La", 0.9919, 0.8609, 0.4317], ["O", 0.1472, 0.7451, 0.3522], ["La", 0.6343, 0.0883, 0.7518], ["La", 0.6842, 0.8838, 0.554], ["O", 0.2014, 0.7287, 0.1024], ["O", 0.0833, 0.7821, 0.5912], ["O", 0.7617, 0.4747, 0.3524], ["O", 0.3229, 0.9445, 0.0425], ["N", 0.0078, 0.4548, 0.6402], ["O", 0.5424, 0.7937, 0.0129], ["O", 0.3738, 0.0384, 0.6774], ["O", 0.8253, 0.7407, 0.5552], ["La", 0.9488, 0.8232, 0.7215], ["La", 0.8447, 0.1204, 0.5511], ["O", 0.1689, 0.4879, 0.2355], ["La", 0.612, 0.7879, 0.1997], ["La", 0.0432, 0.1436, 0.3403], ["La", 0.2665, 0.8765, 0.3131], ["N", 0.7609, 0.6828, 0.853], ["La", 0.0861, 0.3613, 0.1029], ["O", 0.6836, 0.6134, 0.1571], ["O", 0.2776, 0.1903, 0.5229], ["O", 0.7817, 0.3434, 0.5423], ["La", 0.8926, 0.9651, 0.1565], ["O", 0.0955, 0.9491, 0.7914], ["O", 0.4778, 0.222, 0.4081], ["La", 0.0484, 0.6482, 0.2066], ["O", 0.0574, 0.6995, 0.8589], ["O", 0.6327, 0.7777, 0.3934], ["N", 0.416, 0.7589, 0.227], ["Zr", 0.4208, 0.4641, 0.6606], ["N", 0.3938, 0.5922, 0.0214], ["La", 0.6949, 0.6127, 0.6826], ["O", 0.5478, 0.5168, 0.5434], ["N", 0.4865, 0.2821, 0.6717], ["La", 0.1564, 0.3286, 0.6333], ["O", 0.4493, 0.4202, 0.2741], ["O", 0.6767, 0.9741, 0.1478], ["La", 0.5912, 0.595, 0.9726], ["O", 0.7685, 0.9409, 0.7303], ["O", 0.6383, 0.4062, 0.0158], ["La", 0.1674, 0.0304, 0.6193], ["O", 0.894, 0.7903, 0.2519]]}, "structure_after_r2scan": {"lattice_angstrom": [[11.492, 0.055, -0.059], [0.055, 12.454, 0.039], [-0.059, 0.039, 12.112]], "sites_fractional": [["O", 0.7941, 0.4608, 0.7688], ["La", 0.429, 0.7233, 0.5189], ["La", 0.6338, 0.1147, 0.3088], ["O", 0.3013, 0.7671, 0.886], ["La", 0.2295, 0.1123, 0.091], ["Zr", 0.4676, 0.1624, 0.5719], ["O", 0.935, 0.5191, 0.0917], ["O", 0.0634, 0.181, 0.0039], ["La", 0.4078, 0.878, 0.7603], ["O", 0.9703, 0.9613, 0.5765], ["La", 0.2536, 0.575, 0.8623], ["La", 0.6328, 0.3474, 0.8301], ["La", 0.7746, 0.4242, 0.1651], ["N", 0.6269, 0.0763, 0.5574], ["O", 0.143, 0.9743, 0.4075], ["La", 0.139, 0.5861, 0.5334], ["O", 0.3286, 0.8743, 0.5821], ["La", 0.6023, 0.3888, 0.4254], ["La", 0.786, 0.6555, 0.3926], ["O", 0.6591, 0.2792, 0.2399], ["O", 0.3036, 0.2755, 0.0189], ["O", 0.9783, 0.5862, 0.3917], ["N", 0.5504, 0.7763, 0.6601], ["Zr", 0.3707, 0.7633, 0.0463], ["La", 0.9421, 0.3932, 0.4075], ["N", 0.0157, 0.2194, 0.4891], ["La", 0.3141, 0.2969, 0.3615], ["La", 0.4905, 0.302, 0.1003], ["La", 0.9298, 0.5614, 0.8999], ["N", 0.5376, 0.1978, 0.9249], ["O", 0.4545, 0.1314, 0.1778], ["Zr", 0.8722, 0.3592, 0.6678], ["O", 0.1883, 0.2223, 0.2363], ["La", 0.7315, 0.8511, 0.904], ["La", 0.3457, 0.2296, 0.8294], ["O", 0.1094, 0.4743, 0.9343], ["La", 0.5175, 0.0179, 0.0364], ["O", 0.2923, 0.4203, 0.514], ["N", 0.9137, 0.9183, 0.9763], ["La", 0.35, 0.5733, 0.2259], ["O", 0.0912, 0.9828, 0.1756], ["O", 0.1555, 0.1669, 0.7502], ["O", 0.5653, 0.9601, 0.859], ["O", 0.2935, 0.403, 0.7596], ["La", 0.9931, 0.1029, 0.8493], ["La", 0.1142, 0.8527, 0.9593], ["O", 0.3178, 0.6058, 0.6471], ["O", 0.8391, 0.0621, 0.3483], ["N", 0.8429, 0.2109, 0.7438], ["O", 0.9457, 0.3173, 0.2318], ["O", 0.5275, 0.508, 0.7857], ["La", 0.0103, 0.8385, 0.4363], ["O", 0.1734, 0.7246, 0.3587], ["La", 0.6493, 0.095, 0.7635], ["La", 0.6792, 0.8833, 0.5627], ["O", 0.186, 0.7476, 0.1158], ["O", 0.0712, 0.7463, 0.5872], ["O", 0.7594, 0.4778, 0.3502], ["O", 0.3233, 0.9416, 0.0429], ["N", 0.0161, 0.4402, 0.6084], ["O", 0.5456, 0.7933, 0.0191], ["O", 0.4042, 0.0753, 0.7083], ["O", 0.8128, 0.7338, 0.5688], ["La", 0.9586, 0.8217, 0.7182], ["La", 0.8539, 0.1161, 0.5513], ["O", 0.1719, 0.4856, 0.2296], ["La", 0.6092, 0.7862, 0.2157], ["La", 0.0348, 0.1324, 0.3218], ["La", 0.2451, 0.8725, 0.2653], ["N", 0.7507, 0.6732, 0.8642], ["La", 0.0969, 0.3631, 0.0917], ["O", 0.6687, 0.6151, 0.166], ["O", 0.2921, 0.17, 0.5154], ["O", 0.7822, 0.3359, 0.5285], ["La", 0.8862, 0.9476, 0.1605], ["O", 0.1059, 0.943, 0.7854], ["O", 0.4985, 0.2259, 0.4139], ["La", 0.0454, 0.6369, 0.2125], ["O", 0.0535, 0.6983, 0.8578], ["O", 0.6136, 0.7743, 0.4121], ["N", 0.4115, 0.7647, 0.222], ["Zr", 0.4139, 0.4593, 0.6485], ["N", 0.3858, 0.5971, 0.0343], ["La", 0.676, 0.6197, 0.6917], ["O", 0.5376, 0.5359, 0.5408], ["N", 0.4975, 0.2982, 0.6638], ["La", 0.1597, 0.3005, 0.6169], ["O", 0.4468, 0.4162, 0.2765], ["O", 0.6715, 0.9721, 0.1621], ["La", 0.5916, 0.5969, 0.9836], ["O", 0.7793, 0.9443, 0.7347], ["O", 0.643, 0.4134, 0.0109], ["La", 0.1906, 0.0148, 0.5988], ["O", 0.8884, 0.7823, 0.2709]]}, "run_times": ["r²SCAN and HSE06 on the channel's crystal in our DFT code (4 atoms): 11 s on 16 vCPUs (Intel Xeon).", "melt, quench and vibrations of the glass with PET-MAD, 6 runs (94 atoms): 1,153 to 1,709 s each on 4 vCPUs (AMD EPYC).", "r²SCAN relaxation of the glass in our DFT code, 6 runs (94 atoms): 310 to 923 s each on 16 vCPUs (Intel Xeon).", "levels of the glass in our DFT code, once with HSE06 and twice with dielectric-dependent PBE0, 6 runs (94 atoms): 392 to 579 s each on 16 vCPUs (Intel Xeon).", "melt and quench of the insulator on the channel with PET-MAD, 10 runs (275 atoms): 778 to 1,650 s each on 16 vCPUs (AMD EPYC, Intel Xeon).", "r²SCAN relaxation of the stack in our DFT code, 10 runs (365 atoms): 653 to 1,180 s each on 16 vCPUs (AMD EPYC, Intel Xeon)."]}